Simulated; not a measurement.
{"material": "amorphous Si₀.₆B₀.₄O₀.₇₂N₀.₇₂ on 4H-SiC", "family": "amorphous insulators on GaN and silicon carbide", "design": {"channel": "4H-SiC", "host": "Si", "guest": "B", "share": 0.4, "nitrogen": 0.5}, "what": "one periodic stack of amorphous Si₀.₆B₀.₄O₀.₇₂N₀.₇₂ and 4H-SiC(0001), with two interfaces", "formula": "B21C120H24N43O43Si152", "method": "Quenched from the melt with the learned potential PET-MAD, and partly relaxed in r²SCAN with the channel's inner planes held. The barriers use this stack's line-up, HSE06 edges for the channel, and dielectric-dependent PBE0 edges for the vibrating glass. The channel is two mirrored halves, whose backs are capped with hydrogen and face each other across a gap.", "check_against_measurements": {"summary": "Barriers for holes were compared with 18 photoemission values from three groups, mostly of simple oxides on GaN. A change of insulator within one group's values was 0.63 eV off, against 1.03 eV for predicting no change, but among the metal oxides alone it was hardly better than predicting no change. Barriers for electrons failed the same check (1.6 eV off, no better than no change), and oxynitrides, the interface's own dipole and the other properties are unchecked.", "properties": {"barrier for holes": {"bar": "missed, with an error in a change of 0.63 eV, where 0.5 was allowed and predicting no change gives 1.03", "least_change_taken_as_resolved": "0.65 eV"}}, "failed": {"barrier for electrons": "an error in a change of 1.63 eV, against a bar of 0.50 and 1.60 for predicting no change"}}, "known_limit": "Against 12 measured cases on GaN and SiC, ten of this method's conduction edges were within about 0.8 eV, as often high as low. MgO's was about 3 eV too low, and that of an oxide of Al and Ti 1.5 eV too high. So a change in the barrier for electrons between insulators was no better than predicting none.", "caveats": ["By our own rule, a cell is partly crystallised if its cations' strongest Bragg peak is over half a perfect crystal's. Glassy ones have 0.15 to 0.4 of it, and some lie between.", "The hybrid's gaps of these glasses can miss those of real films by about 2 eV either way. Silica's is 9.9 eV against a measured 8.9 (Afanas'ev and Stesmans, 2000), and MgO's barriers on GaN are 2.3 eV for holes and 0.1 for electrons, against a measured 1.2 and 2.8 (Supardan and colleagues, 2019)."], "against_photoemission": "This very pair wasn't compared. In the check's SiO₂ on 4H-SiC, the insulator's conduction edge over the channel's valence edge is 0.13 eV above one group's measured value, and the barrier for holes is 0.88 eV above one group's measured value. Nitrogen moves the valence edge, and this design may miss by another amount.", "quench_ps": 13.8, "partly_crystallised": false, "strongest_bragg_peak_of_the_cations": 0.203, "barriers_ev": {"electrons": 3.06, "holes": 0.545}, "r2scan_gap_at_one_k_point_ev": 1.494, "largest_force_left_ev_angstrom": 0.037, "structure_from_learned_potential": {"lattice_angstrom": [[9.228, 5.328, 0.0], [-9.228, 5.328, 0.0], [0.0, 0.0, 46.512]], "sites_fractional": [["Si", 0.0035, 0.5087, 0.5875], ["Si", 0.1671, 0.8457, 0.5872], ["Si", 0.9888, 0.0015, 0.5897], ["Si", 0.1614, 0.3366, 0.5867], ["Si", 0.3406, 0.675, 0.591], ["Si", 0.3287, 0.1763, 0.589], ["Si", 0.5049, 0.502, 0.5917], ["Si", 0.6661, 0.8438, 0.5887], ["Si", 0.4887, 0.0009, 0.5877], ["Si", 0.6685, 0.3355, 0.5884], ["Si", 0.8378, 0.6695, 0.5885], ["Si", 0.8325, 0.1794, 0.5892], ["C", 0.1729, 0.6773, 0.5764], ["C", 0.3301, 0.0105, 0.5748], ["C", 0.1599, 0.1679, 0.5753], ["C", 0.3369, 0.5048, 0.5779], ["C", 0.4987, 0.8377, 0.5748], ["C", 0.5003, 0.3371, 0.5761], ["C", 0.6682, 0.6725, 0.5779], ["C", 0.8305, 0.0086, 0.576], ["C", 0.6613, 0.1665, 0.5759], ["C", 0.8342, 0.5029, 0.5742], ["C", 0.9977, 0.8384, 0.5753], ["C", 0.9986, 0.3407, 0.5738], ["Si", 0.1684, 0.6686, 0.5351], ["Si", 0.3328, 0.0021, 0.5344], ["Si", 0.1652, 0.1662, 0.5348], ["Si", 0.3348, 0.5014, 0.5357], ["Si", 0.4996, 0.8337, 0.5347], ["Si", 0.4998, 0.3339, 0.5352], ["Si", 0.6665, 0.6671, 0.5358], ["Si", 0.8331, 0.0018, 0.5351], ["Si", 0.6659, 0.1665, 0.535], ["Si", 0.8334, 0.5001, 0.5344], ["Si", 0.9994, 0.834, 0.5347], ["Si", 0.9992, 0.3342, 0.5341], ["C", 0.1667, 0.5, 0.5216], ["C", 0.3333, 0.8333, 0.5216], ["C", 0.1667, 1.0, 0.5216], ["C", 0.3333, 0.3333, 0.5216], ["C", 0.5, 0.6667, 0.5216], ["C", 0.5, 0.1667, 0.5216], ["C", 0.6667, 0.5, 0.5216], ["C", 0.8333, 0.8333, 0.5216], ["C", 0.6667, 1.0, 0.5216], ["C", 0.8333, 0.3333, 0.5216], ["C", 0.0, 0.6667, 0.5216], ["C", 0.0, 0.1667, 0.5216], ["Si", 0.1667, 0.5, 0.4809], ["Si", 0.3333, 0.8333, 0.4809], ["Si", 0.1667, 1.0, 0.4809], ["Si", 0.3333, 0.3333, 0.4809], ["Si", 0.5, 0.6667, 0.4809], ["Si", 0.5, 0.1667, 0.4809], ["Si", 0.6667, 0.5, 0.4809], ["Si", 0.8333, 0.8333, 0.4809], ["Si", 0.6667, 1.0, 0.4809], ["Si", 0.8333, 0.3333, 0.4809], ["Si", 0.0, 0.6667, 0.4809], ["Si", 0.0, 0.1667, 0.4809], ["C", 0.1667, 0.6667, 0.4674], ["C", 0.3333, 0.0, 0.4674], ["C", 0.1667, 0.1667, 0.4674], ["C", 0.3333, 0.5, 0.4674], ["C", 0.5, 0.8333, 0.4674], ["C", 0.5, 0.3333, 0.4674], ["C", 0.6667, 0.6667, 0.4674], ["C", 0.8333, 0.0, 0.4674], ["C", 0.6667, 0.1667, 0.4674], ["C", 0.8333, 0.5, 0.4674], ["C", 0.0, 0.8333, 0.4674], ["C", 0.0, 0.3333, 0.4674], ["Si", 0.1667, 0.6667, 0.4268], ["Si", 0.3333, 0.0, 0.4268], ["Si", 0.1667, 0.1667, 0.4268], ["Si", 0.3333, 0.5, 0.4268], ["Si", 0.5, 0.8333, 0.4268], ["Si", 0.5, 0.3333, 0.4268], ["Si", 0.6667, 0.6667, 0.4268], ["Si", 0.8333, 0.0, 0.4268], ["Si", 0.6667, 0.1667, 0.4268], ["Si", 0.8333, 0.5, 0.4268], ["Si", 0.0, 0.8333, 0.4268], ["Si", 0.0, 0.3333, 0.4268], ["C", 1.0, 0.5, 0.4134], ["C", 0.1667, 0.8333, 0.4134], ["C", 0.0, 0.0, 0.4134], ["C", 0.1667, 0.3333, 0.4134], ["C", 0.3333, 0.6667, 0.4134], ["C", 0.3333, 0.1667, 0.4134], ["C", 0.5, 0.5, 0.4134], ["C", 0.6667, 0.8333, 0.4134], ["C", 0.5, 1.0, 0.4134], ["C", 0.6667, 0.3333, 0.4134], ["C", 0.8333, 0.6667, 0.4134], ["C", 0.8333, 0.1667, 0.4134], ["Si", 1.0, 0.5, 0.3727], ["Si", 0.1667, 0.8333, 0.3727], ["Si", 0.0, 0.0, 0.3727], ["Si", 0.1667, 0.3333, 0.3727], ["Si", 0.3333, 0.6667, 0.3727], ["Si", 0.3333, 0.1667, 0.3727], ["Si", 0.5, 0.5, 0.3727], ["Si", 0.6667, 0.8333, 0.3727], ["Si", 0.5, 1.0, 0.3727], ["Si", 0.6667, 0.3333, 0.3727], ["Si", 0.8333, 0.6667, 0.3727], ["Si", 0.8333, 0.1667, 0.3727], ["C", 0.1667, 0.6667, 0.3591], ["C", 0.3333, 0.0, 0.3591], ["C", 0.1667, 0.1667, 0.3591], ["C", 0.3333, 0.5, 0.3591], ["C", 0.5, 0.8333, 0.3591], ["C", 0.5, 0.3333, 0.3591], ["C", 0.6667, 0.6667, 0.3591], ["C", 0.8333, 0.0, 0.3591], ["C", 0.6667, 0.1667, 0.3591], ["C", 0.8333, 0.5, 0.3591], ["C", 0.0, 0.8333, 0.3591], ["C", 0.0, 0.3333, 0.3591], ["H", 0.1667, 0.6667, 0.3361], ["H", 0.3333, 0.0, 0.3361], ["H", 0.1667, 0.1667, 0.3361], ["H", 0.3333, 0.5, 0.3361], ["H", 0.5, 0.8333, 0.3361], ["H", 0.5, 0.3333, 0.3361], ["H", 0.6667, 0.6667, 0.3361], ["H", 0.8333, 0.0, 0.3361], ["H", 0.6667, 0.1667, 0.3361], ["H", 0.8333, 0.5, 0.3361], ["H", 0.0, 0.8333, 0.3361], ["H", 0.0, 0.3333, 0.3361], ["Si", 0.0005, 0.5001, 0.0002], ["Si", 0.1639, 0.8275, 0.0036], ["Si", 0.0032, 0.0037, 0.0019], ["Si", 0.1684, 0.343, 0.999], ["Si", 0.3342, 0.6721, 0.9995], ["Si", 0.3251, 0.1659, 0.002], ["Si", 0.503, 0.5027, 0.9975], ["Si", 0.6676, 0.8347, 0.9992], ["Si", 0.5103, 0.0033, 0.9972], ["Si", 0.6553, 0.3244, 0.0004], ["Si", 0.8324, 0.6656, 0.0003], ["Si", 0.8382, 0.1692, 0.0002], ["C", 0.1669, 0.6635, 0.0152], ["C", 0.3363, 0.9998, 0.0117], ["C", 0.164, 0.1728, 0.0146], ["C", 0.3376, 0.5057, 0.0118], ["C", 0.5017, 0.8361, 0.0125], ["C", 0.4952, 0.3348, 0.0139], ["C", 0.6665, 0.6679, 0.0123], ["C", 0.8336, 0.0002, 0.013], ["C", 0.6699, 0.1666, 0.0134], ["C", 0.8295, 0.4963, 0.0124], ["C", 0.9984, 0.8337, 0.0145], ["C", 0.0012, 0.3357, 0.0135], ["Si", 0.1669, 0.6655, 0.055], ["Si", 0.3352, 0.0002, 0.0537], ["Si", 0.1663, 0.1686, 0.0547], ["Si", 0.3344, 0.5009, 0.0535], ["Si", 0.5002, 0.8342, 0.0537], ["Si", 0.4992, 0.3343, 0.0542], ["Si", 0.666, 0.6665, 0.0537], ["Si", 0.833, 0.9999, 0.0541], ["Si", 0.6671, 0.1664, 0.0541], ["Si", 0.8325, 0.499, 0.0538], ["Si", 0.9991, 0.8331, 0.0548], ["Si", 0.0003, 0.3338, 0.0542], ["C", 0.1667, 0.5, 0.0676], ["C", 0.3333, 0.8333, 0.0676], ["C", 0.1667, 1.0, 0.0676], ["C", 0.3333, 0.3333, 0.0676], ["C", 0.5, 0.6667, 0.0676], ["C", 0.5, 0.1667, 0.0676], ["C", 0.6667, 0.5, 0.0676], ["C", 0.8333, 0.8333, 0.0676], ["C", 0.6667, 1.0, 0.0676], ["C", 0.8333, 0.3333, 0.0676], ["C", 0.0, 0.6667, 0.0676], ["C", 0.0, 0.1667, 0.0676], ["Si", 0.1667, 0.5, 0.1083], ["Si", 0.3333, 0.8333, 0.1083], ["Si", 0.1667, 1.0, 0.1083], ["Si", 0.3333, 0.3333, 0.1083], ["Si", 0.5, 0.6667, 0.1083], ["Si", 0.5, 0.1667, 0.1083], ["Si", 0.6667, 0.5, 0.1083], ["Si", 0.8333, 0.8333, 0.1083], ["Si", 0.6667, 1.0, 0.1083], ["Si", 0.8333, 0.3333, 0.1083], ["Si", 0.0, 0.6667, 0.1083], ["Si", 0.0, 0.1667, 0.1083], ["C", 0.1667, 0.6667, 0.1218], ["C", 0.3333, 0.0, 0.1218], ["C", 0.1667, 0.1667, 0.1218], ["C", 0.3333, 0.5, 0.1218], ["C", 0.5, 0.8333, 0.1218], ["C", 0.5, 0.3333, 0.1218], ["C", 0.6667, 0.6667, 0.1218], ["C", 0.8333, 0.0, 0.1218], ["C", 0.6667, 0.1667, 0.1218], ["C", 0.8333, 0.5, 0.1218], ["C", 0.0, 0.8333, 0.1218], ["C", 0.0, 0.3333, 0.1218], ["Si", 0.1667, 0.6667, 0.1624], ["Si", 0.3333, 0.0, 0.1624], ["Si", 0.1667, 0.1667, 0.1624], ["Si", 0.3333, 0.5, 0.1624], ["Si", 0.5, 0.8333, 0.1624], ["Si", 0.5, 0.3333, 0.1624], ["Si", 0.6667, 0.6667, 0.1624], ["Si", 0.8333, 0.0, 0.1624], ["Si", 0.6667, 0.1667, 0.1624], ["Si", 0.8333, 0.5, 0.1624], ["Si", 0.0, 0.8333, 0.1624], ["Si", 0.0, 0.3333, 0.1624], ["C", 1.0, 0.5, 0.1758], ["C", 0.1667, 0.8333, 0.1758], ["C", 0.0, 0.0, 0.1758], ["C", 0.1667, 0.3333, 0.1758], ["C", 0.3333, 0.6667, 0.1758], ["C", 0.3333, 0.1667, 0.1758], ["C", 0.5, 0.5, 0.1758], ["C", 0.6667, 0.8333, 0.1758], ["C", 0.5, 1.0, 0.1758], ["C", 0.6667, 0.3333, 0.1758], ["C", 0.8333, 0.6667, 0.1758], ["C", 0.8333, 0.1667, 0.1758], ["Si", 1.0, 0.5, 0.2165], ["Si", 0.1667, 0.8333, 0.2165], ["Si", 0.0, 0.0, 0.2165], ["Si", 0.1667, 0.3333, 0.2165], ["Si", 0.3333, 0.6667, 0.2165], ["Si", 0.3333, 0.1667, 0.2165], ["Si", 0.5, 0.5, 0.2165], ["Si", 0.6667, 0.8333, 0.2165], ["Si", 0.5, 1.0, 0.2165], ["Si", 0.6667, 0.3333, 0.2165], ["Si", 0.8333, 0.6667, 0.2165], ["Si", 0.8333, 0.1667, 0.2165], ["C", 0.1667, 0.6667, 0.2301], ["C", 0.3333, 0.0, 0.2301], ["C", 0.1667, 0.1667, 0.2301], ["C", 0.3333, 0.5, 0.2301], ["C", 0.5, 0.8333, 0.2301], ["C", 0.5, 0.3333, 0.2301], ["C", 0.6667, 0.6667, 0.2301], ["C", 0.8333, 0.0, 0.2301], ["C", 0.6667, 0.1667, 0.2301], ["C", 0.8333, 0.5, 0.2301], ["C", 0.0, 0.8333, 0.2301], ["C", 0.0, 0.3333, 0.2301], ["H", 0.1667, 0.6667, 0.2531], ["H", 0.3333, 0.0, 0.2531], ["H", 0.1667, 0.1667, 0.2531], ["H", 0.3333, 0.5, 0.2531], ["H", 0.5, 0.8333, 0.2531], ["H", 0.5, 0.3333, 0.2531], ["H", 0.6667, 0.6667, 0.2531], ["H", 0.8333, 0.0, 0.2531], ["H", 0.6667, 0.1667, 0.2531], ["H", 0.8333, 0.5, 0.2531], ["H", 0.0, 0.8333, 0.2531], ["H", 0.0, 0.3333, 0.2531], ["N", 0.7571, 0.0177, 0.9149], ["Si", 0.8726, 0.6778, 0.7696], ["N", 0.4859, 0.0372, 0.7667], ["O", 0.1507, 0.0115, 0.9265], ["O", 0.1669, 0.3726, 0.9637], ["O", 0.2955, 0.3904, 0.6671], ["O", 0.4616, 0.7172, 0.856], ["B", 0.407, 0.8853, 0.6849], ["N", 0.193, 0.2832, 0.7651], ["O", 0.4632, 0.3329, 0.7785], ["Si", 0.5614, 0.5215, 0.9241], ["Si", 0.3276, 0.7291, 0.9303], ["B", 0.8546, 0.6703, 0.9361], ["O", 0.6763, 0.9812, 0.8513], ["O", 0.7037, 0.5601, 0.7719], ["N", 0.7239, 0.237, 0.6709], ["B", 0.1513, 0.1486, 0.7757], ["Si", 0.7042, 0.0762, 0.6864], ["N", 0.4929, 0.7945, 0.9154], ["N", 0.0838, 0.3987, 0.8086], ["Si", 0.2692, 0.8714, 0.8521], ["B", 0.316, 0.9241, 0.6399], ["Si", 0.1488, 0.8658, 0.9177], ["Si", 0.7166, 0.364, 0.6936], ["O", 0.6585, 0.869, 0.6241], ["O", 0.8569, 0.1754, 0.9651], ["O", 0.2924, 0.8589, 0.9259], ["Si", 0.1529, 0.4173, 0.7763], ["N", 0.7398, 0.559, 0.866], ["B", 0.8898, 0.6144, 0.8728], ["N", 0.527, 0.481, 0.6291], ["N", 0.6852, 0.3423, 0.6257], ["N", 0.3096, 0.9256, 0.6706], ["N", 0.1644, 0.8607, 0.6261], ["N", 0.0018, 0.704, 0.9277], ["N", 0.4505, 0.9686, 0.6241], ["Si", 0.0138, 0.3592, 0.6373], ["B", 0.197, 0.4187, 0.68], ["Si", 0.8367, 0.1828, 0.9302], ["N", 0.7138, 0.7978, 0.8798], ["B", 0.0116, 0.8903, 0.7308], ["Si", 0.1714, 0.7984, 0.6937], ["B", 0.0655, 0.8659, 0.8646], ["O", 0.1339, 0.7908, 0.9694], ["N", 0.3119, 0.7715, 0.7045], ["Si", 0.3759, 0.4028, 0.7629], ["Si", 0.6072, 0.1553, 0.7458], ["B", 0.093, 0.4007, 0.8357], ["N", 0.2966, 0.1554, 0.7123], ["B", 0.1584, 0.0671, 0.9531], ["Si", 0.1209, 0.5606, 0.8811], ["N", 0.1933, 0.5733, 0.9152], ["B", 0.7766, 0.7048, 0.8853], ["N", 0.2201, 0.2541, 0.8905], ["N", 0.5947, 0.2733, 0.9655], ["N", 0.7303, 0.5172, 0.6759], ["O", 0.137, 0.3362, 0.6212], ["O", 0.4594, 0.4635, 0.7325], ["Si", 0.7769, 0.9794, 0.8787], ["Si", 0.9125, 0.959, 0.6635], ["B", 0.7421, 0.2611, 0.6404], ["O", 0.2235, 0.7094, 0.8637], ["N", 0.5064, 0.4781, 0.9601], ["O", 0.5663, 0.2584, 0.7147], ["O", 0.9432, 0.745, 0.8002], ["N", 0.1041, 0.4078, 0.8648], ["Si", 0.0144, 0.6687, 0.6386], ["O", 0.3347, 0.6879, 0.964], ["Si", 0.8933, 0.4305, 0.7483], ["N", 0.299, 0.1664, 0.965], ["O", 0.056, 0.3599, 0.6704], ["O", 0.9545, 0.5963, 0.7575], ["Si", 0.6194, 0.9149, 0.9388], ["N", 0.0952, 0.0317, 0.6737], ["B", 0.4648, 0.692, 0.7784], ["O", 0.8315, 0.6565, 0.9654], ["N", 0.0192, 0.5198, 0.9624], ["Si", 0.5225, 0.8601, 0.8349], ["Si", 0.4601, 0.2989, 0.9522], ["B", 0.7548, 0.6587, 0.6872], ["O", 0.5769, 0.7278, 0.7587], ["O", 0.0914, 0.8313, 0.7188], ["O", 0.1957, 0.9134, 0.8831], ["O", 0.7132, 0.2301, 0.9272], ["O", 0.707, 0.6643, 0.7139], ["O", 0.0283, 0.0149, 0.9668], ["Si", 0.0696, 0.2597, 0.8866], ["Si", 0.6362, 0.3922, 0.7846], ["O", 0.8194, 0.7853, 0.6712], ["Si", 0.5325, 0.7161, 0.8868], ["N", 0.0253, 0.5221, 0.6253], ["O", 0.038, 0.0219, 0.7224], ["O", 0.9596, 0.5392, 0.8764], ["N", 0.3023, 0.1788, 0.6267], ["B", 0.6182, 0.1697, 0.9497], ["N", 0.7394, 0.6404, 0.9171], ["N", 0.8517, 0.6484, 0.6253], ["O", 0.4683, 0.2878, 0.6729], ["O", 0.8336, 0.0441, 0.6765], ["O", 0.0457, 0.6806, 0.6726], ["N", 0.7232, 0.3174, 0.7633], ["O", 0.857, 0.4204, 0.7139], ["N", 0.9364, 0.7697, 0.8781], ["O", 0.0319, 0.408, 0.7532], ["N", 0.4771, 0.8026, 0.7991], ["B", 0.1565, 0.0818, 0.7029], ["O", 0.6652, 0.8363, 0.9637], ["O", 0.2293, 0.5139, 0.702], ["O", 0.4803, 0.6865, 0.7059], ["O", 0.9044, 0.8135, 0.7496], ["O", 0.3784, 0.6991, 0.627], ["N", 0.4211, 0.9466, 0.8329], ["N", 0.5588, 0.0195, 0.959], ["O", 0.4739, 0.5549, 0.8991], ["B", 0.6913, 0.4731, 0.8424], ["Si", 0.6953, 0.4987, 0.6397], ["Si", 0.5153, 0.8602, 0.6387], ["N", 0.8429, 0.2232, 0.6257], ["B", 0.0473, 0.6647, 0.9542], ["B", 0.4296, 0.2282, 0.7006], ["Si", 0.1071, 0.8827, 0.8018], ["O", 0.2269, 0.8419, 0.7894], ["N", 0.6634, 0.3964, 0.8195], ["B", 0.3426, 0.2899, 0.9018], ["Si", 0.097, 0.4395, 0.9409], ["O", 0.9422, 0.108, 0.8721], ["N", 0.1346, 0.893, 0.8377], ["Si", 0.3899, 0.336, 0.6491], ["Si", 0.5599, 0.6374, 0.7291], ["O", 0.6824, 0.0985, 0.7207], ["N", 0.9798, 0.9904, 0.6267], ["N", 0.122, 0.03, 0.7875], ["N", 0.9993, 0.299, 0.917], ["B", 0.3396, 0.6527, 0.7055], ["N", 0.3429, 0.5427, 0.7749], ["Si", 0.4047, 0.9198, 0.7927], ["N", 0.5482, 0.9214, 0.6736], ["N", 0.4716, 0.3295, 0.9158], ["Si", 0.1477, 0.0309, 0.6396]]}, "structure_after_r2scan": {"lattice_angstrom": [[9.228, 5.328, 0.0], [-9.228, 5.328, 0.0], [0.0, 0.0, 46.512]], "sites_fractional": [["Si", 0.0024, 0.5034, 0.5878], ["Si", 0.1663, 0.8402, 0.5877], ["Si", 0.9882, 0.9965, 0.5902], ["Si", 0.1608, 0.3322, 0.587], ["Si", 0.3398, 0.6696, 0.591], ["Si", 0.3277, 0.1709, 0.5895], ["Si", 0.5037, 0.4967, 0.5924], ["Si", 0.6655, 0.8393, 0.5888], ["Si", 0.4883, 0.9955, 0.5883], ["Si", 0.6678, 0.3303, 0.5889], ["Si", 0.8366, 0.6647, 0.5892], ["Si", 0.8324, 0.1745, 0.5894], ["C", 0.1718, 0.6728, 0.5766], ["C", 0.3295, 0.0057, 0.5751], ["C", 0.1596, 0.1642, 0.5755], ["C", 0.3358, 0.4999, 0.5778], ["C", 0.4983, 0.8335, 0.5747], ["C", 0.4996, 0.3328, 0.5763], ["C", 0.6674, 0.6684, 0.5782], ["C", 0.8305, 0.0044, 0.576], ["C", 0.6608, 0.162, 0.576], ["C", 0.8329, 0.4986, 0.5744], ["C", 0.9973, 0.834, 0.5755], ["C", 0.9984, 0.3365, 0.5738], ["Si", 0.1682, 0.668, 0.5353], ["Si", 0.3327, 0.0014, 0.5347], ["Si", 0.165, 0.1655, 0.5351], ["Si", 0.3348, 0.5005, 0.5359], ["Si", 0.4996, 0.8331, 0.5348], ["Si", 0.4996, 0.333, 0.5355], ["Si", 0.6664, 0.6663, 0.536], ["Si", 0.8332, 0.0013, 0.5352], ["Si", 0.6656, 0.1655, 0.5352], ["Si", 0.8332, 0.4994, 0.5347], ["Si", 0.9993, 0.8333, 0.535], ["Si", 0.9991, 0.3336, 0.5342], ["C", 0.1667, 0.5, 0.5216], ["C", 0.3333, 0.8333, 0.5216], ["C", 0.1667, 1.0, 0.5216], ["C", 0.3333, 0.3333, 0.5216], ["C", 0.5, 0.6667, 0.5216], ["C", 0.5, 0.1667, 0.5216], ["C", 0.6667, 0.5, 0.5216], ["C", 0.8333, 0.8333, 0.5216], ["C", 0.6667, 1.0, 0.5216], ["C", 0.8333, 0.3333, 0.5216], ["C", 0.0, 0.6667, 0.5216], ["C", 0.0, 0.1667, 0.5216], ["Si", 0.1667, 0.5, 0.4809], ["Si", 0.3333, 0.8333, 0.4809], ["Si", 0.1667, 1.0, 0.4809], ["Si", 0.3333, 0.3333, 0.4809], ["Si", 0.5, 0.6667, 0.4809], ["Si", 0.5, 0.1667, 0.4809], ["Si", 0.6667, 0.5, 0.4809], ["Si", 0.8333, 0.8333, 0.4809], ["Si", 0.6667, 1.0, 0.4809], ["Si", 0.8333, 0.3333, 0.4809], ["Si", 0.0, 0.6667, 0.4809], ["Si", 0.0, 0.1667, 0.4809], ["C", 0.1667, 0.6667, 0.4674], ["C", 0.3333, 0.0, 0.4674], ["C", 0.1667, 0.1667, 0.4674], ["C", 0.3333, 0.5, 0.4674], ["C", 0.5, 0.8333, 0.4674], ["C", 0.5, 0.3333, 0.4674], ["C", 0.6667, 0.6667, 0.4674], ["C", 0.8333, 0.0, 0.4674], ["C", 0.6667, 0.1667, 0.4674], ["C", 0.8333, 0.5, 0.4674], ["C", 0.0, 0.8333, 0.4674], ["C", 0.0, 0.3333, 0.4674], ["Si", 0.1667, 0.6667, 0.4268], ["Si", 0.3333, 0.0, 0.4268], ["Si", 0.1667, 0.1667, 0.4268], ["Si", 0.3333, 0.5, 0.4268], ["Si", 0.5, 0.8333, 0.4268], ["Si", 0.5, 0.3333, 0.4268], ["Si", 0.6667, 0.6667, 0.4268], ["Si", 0.8333, 0.0, 0.4268], ["Si", 0.6667, 0.1667, 0.4268], ["Si", 0.8333, 0.5, 0.4268], ["Si", 0.0, 0.8333, 0.4268], ["Si", 0.0, 0.3333, 0.4268], ["C", 1.0, 0.5, 0.4134], ["C", 0.1667, 0.8333, 0.4134], ["C", 0.0, 0.0, 0.4134], ["C", 0.1667, 0.3333, 0.4134], ["C", 0.3333, 0.6667, 0.4134], ["C", 0.3333, 0.1667, 0.4134], ["C", 0.5, 0.5, 0.4134], ["C", 0.6667, 0.8333, 0.4134], ["C", 0.5, 1.0, 0.4134], ["C", 0.6667, 0.3333, 0.4134], ["C", 0.8333, 0.6667, 0.4134], ["C", 0.8333, 0.1667, 0.4134], ["Si", 1.0, 0.5, 0.3727], ["Si", 0.1667, 0.8333, 0.3727], ["Si", 0.0, 0.0, 0.3727], ["Si", 0.1667, 0.3333, 0.3727], ["Si", 0.3333, 0.6667, 0.3727], ["Si", 0.3333, 0.1667, 0.3727], ["Si", 0.5, 0.5, 0.3727], ["Si", 0.6667, 0.8333, 0.3727], ["Si", 0.5, 1.0, 0.3727], ["Si", 0.6667, 0.3333, 0.3727], ["Si", 0.8333, 0.6667, 0.3727], ["Si", 0.8333, 0.1667, 0.3727], ["C", 0.1667, 0.6667, 0.3591], ["C", 0.3333, 0.0, 0.3591], ["C", 0.1667, 0.1667, 0.3591], ["C", 0.3333, 0.5, 0.3591], ["C", 0.5, 0.8333, 0.3591], ["C", 0.5, 0.3333, 0.3591], ["C", 0.6667, 0.6667, 0.3591], ["C", 0.8333, 0.0, 0.3591], ["C", 0.6667, 0.1667, 0.3591], ["C", 0.8333, 0.5, 0.3591], ["C", 0.0, 0.8333, 0.3591], ["C", 0.0, 0.3333, 0.3591], ["H", 0.1667, 0.6667, 0.3361], ["H", 0.3333, 0.0, 0.3361], ["H", 0.1667, 0.1667, 0.3361], ["H", 0.3333, 0.5, 0.3361], ["H", 0.5, 0.8333, 0.3361], ["H", 0.5, 0.3333, 0.3361], ["H", 0.6667, 0.6667, 0.3361], ["H", 0.8333, 0.0, 0.3361], ["H", 0.6667, 0.1667, 0.3361], ["H", 0.8333, 0.5, 0.3361], ["H", 0.0, 0.8333, 0.3361], ["H", 0.0, 0.3333, 0.3361], ["Si", 0.0025, 0.4978, 0.0003], ["Si", 0.1647, 0.8251, 0.0034], ["Si", 0.0038, 0.001, 0.0017], ["Si", 0.1695, 0.34, 0.9992], ["Si", 0.336, 0.6699, 0.9996], ["Si", 0.3256, 0.1624, 0.0018], ["Si", 0.5044, 0.499, 0.9973], ["Si", 0.6687, 0.8319, 0.9994], ["Si", 0.5113, 0.0007, 0.9971], ["Si", 0.6567, 0.3217, 0.0005], ["Si", 0.8341, 0.6635, 0.9999], ["Si", 0.8399, 0.167, 0.0002], ["C", 0.1688, 0.662, 0.0153], ["C", 0.3369, 0.9973, 0.0119], ["C", 0.1649, 0.1704, 0.0146], ["C", 0.339, 0.5032, 0.0119], ["C", 0.5031, 0.8338, 0.0128], ["C", 0.4961, 0.3319, 0.014], ["C", 0.6681, 0.6655, 0.0123], ["C", 0.8347, 0.998, 0.0131], ["C", 0.6715, 0.1643, 0.0137], ["C", 0.8309, 0.4944, 0.0124], ["C", 0.9994, 0.8316, 0.0145], ["C", 0.0025, 0.3334, 0.0138], ["Si", 0.1672, 0.6651, 0.0548], ["Si", 0.3352, 0.9996, 0.0536], ["Si", 0.1663, 0.1682, 0.0546], ["Si", 0.3347, 0.5006, 0.0533], ["Si", 0.5004, 0.8338, 0.0536], ["Si", 0.4991, 0.3338, 0.0542], ["Si", 0.6663, 0.666, 0.0535], ["Si", 0.8333, 0.9995, 0.054], ["Si", 0.6675, 0.166, 0.054], ["Si", 0.8326, 0.4985, 0.0536], ["Si", 0.999, 0.8327, 0.0546], ["Si", 0.0004, 0.3335, 0.0542], ["C", 0.1667, 0.5, 0.0676], ["C", 0.3333, 0.8333, 0.0676], ["C", 0.1667, 1.0, 0.0676], ["C", 0.3333, 0.3333, 0.0676], ["C", 0.5, 0.6667, 0.0676], ["C", 0.5, 0.1667, 0.0676], ["C", 0.6667, 0.5, 0.0676], ["C", 0.8333, 0.8333, 0.0676], ["C", 0.6667, 1.0, 0.0676], ["C", 0.8333, 0.3333, 0.0676], ["C", 0.0, 0.6667, 0.0676], ["C", 0.0, 0.1667, 0.0676], ["Si", 0.1667, 0.5, 0.1083], ["Si", 0.3333, 0.8333, 0.1083], ["Si", 0.1667, 1.0, 0.1083], ["Si", 0.3333, 0.3333, 0.1083], ["Si", 0.5, 0.6667, 0.1083], ["Si", 0.5, 0.1667, 0.1083], ["Si", 0.6667, 0.5, 0.1083], ["Si", 0.8333, 0.8333, 0.1083], ["Si", 0.6667, 1.0, 0.1083], ["Si", 0.8333, 0.3333, 0.1083], ["Si", 0.0, 0.6667, 0.1083], ["Si", 0.0, 0.1667, 0.1083], ["C", 0.1667, 0.6667, 0.1218], ["C", 0.3333, 0.0, 0.1218], ["C", 0.1667, 0.1667, 0.1218], ["C", 0.3333, 0.5, 0.1218], ["C", 0.5, 0.8333, 0.1218], ["C", 0.5, 0.3333, 0.1218], ["C", 0.6667, 0.6667, 0.1218], ["C", 0.8333, 0.0, 0.1218], ["C", 0.6667, 0.1667, 0.1218], ["C", 0.8333, 0.5, 0.1218], ["C", 0.0, 0.8333, 0.1218], ["C", 0.0, 0.3333, 0.1218], ["Si", 0.1667, 0.6667, 0.1624], ["Si", 0.3333, 0.0, 0.1624], ["Si", 0.1667, 0.1667, 0.1624], ["Si", 0.3333, 0.5, 0.1624], ["Si", 0.5, 0.8333, 0.1624], ["Si", 0.5, 0.3333, 0.1624], ["Si", 0.6667, 0.6667, 0.1624], ["Si", 0.8333, 0.0, 0.1624], ["Si", 0.6667, 0.1667, 0.1624], ["Si", 0.8333, 0.5, 0.1624], ["Si", 0.0, 0.8333, 0.1624], ["Si", 0.0, 0.3333, 0.1624], ["C", 1.0, 0.5, 0.1758], ["C", 0.1667, 0.8333, 0.1758], ["C", 0.0, 0.0, 0.1758], ["C", 0.1667, 0.3333, 0.1758], ["C", 0.3333, 0.6667, 0.1758], ["C", 0.3333, 0.1667, 0.1758], ["C", 0.5, 0.5, 0.1758], ["C", 0.6667, 0.8333, 0.1758], ["C", 0.5, 1.0, 0.1758], ["C", 0.6667, 0.3333, 0.1758], ["C", 0.8333, 0.6667, 0.1758], ["C", 0.8333, 0.1667, 0.1758], ["Si", 1.0, 0.5, 0.2165], ["Si", 0.1667, 0.8333, 0.2165], ["Si", 0.0, 0.0, 0.2165], ["Si", 0.1667, 0.3333, 0.2165], ["Si", 0.3333, 0.6667, 0.2165], ["Si", 0.3333, 0.1667, 0.2165], ["Si", 0.5, 0.5, 0.2165], ["Si", 0.6667, 0.8333, 0.2165], ["Si", 0.5, 1.0, 0.2165], ["Si", 0.6667, 0.3333, 0.2165], ["Si", 0.8333, 0.6667, 0.2165], ["Si", 0.8333, 0.1667, 0.2165], ["C", 0.1667, 0.6667, 0.2301], ["C", 0.3333, 0.0, 0.2301], ["C", 0.1667, 0.1667, 0.2301], ["C", 0.3333, 0.5, 0.2301], ["C", 0.5, 0.8333, 0.2301], ["C", 0.5, 0.3333, 0.2301], ["C", 0.6667, 0.6667, 0.2301], ["C", 0.8333, 0.0, 0.2301], ["C", 0.6667, 0.1667, 0.2301], ["C", 0.8333, 0.5, 0.2301], ["C", 0.0, 0.8333, 0.2301], ["C", 0.0, 0.3333, 0.2301], ["H", 0.1667, 0.6667, 0.2531], ["H", 0.3333, 0.0, 0.2531], ["H", 0.1667, 0.1667, 0.2531], ["H", 0.3333, 0.5, 0.2531], ["H", 0.5, 0.8333, 0.2531], ["H", 0.5, 0.3333, 0.2531], ["H", 0.6667, 0.6667, 0.2531], ["H", 0.8333, 0.0, 0.2531], ["H", 0.6667, 0.1667, 0.2531], ["H", 0.8333, 0.5, 0.2531], ["H", 0.0, 0.8333, 0.2531], ["H", 0.0, 0.3333, 0.2531], ["N", 0.7585, 0.0112, 0.9153], ["Si", 0.8737, 0.6511, 0.7712], ["N", 0.4816, 0.0089, 0.7664], ["O", 0.1503, 0.0001, 0.9267], ["O", 0.1694, 0.3683, 0.9641], ["O", 0.2894, 0.3755, 0.6673], ["O", 0.4645, 0.704, 0.8568], ["B", 0.405, 0.866, 0.6854], ["N", 0.1928, 0.258, 0.766], ["O", 0.4627, 0.3092, 0.7798], ["Si", 0.5663, 0.5124, 0.9239], ["Si", 0.3299, 0.7214, 0.9302], ["B", 0.8585, 0.6614, 0.9357], ["O", 0.6773, 0.968, 0.8519], ["O", 0.7054, 0.534, 0.774], ["N", 0.7188, 0.221, 0.671], ["B", 0.1511, 0.12, 0.7745], ["Si", 0.701, 0.06, 0.6864], ["N", 0.4956, 0.7862, 0.9157], ["N", 0.0732, 0.367, 0.809], ["Si", 0.2743, 0.8631, 0.852], ["B", 0.315, 0.9145, 0.6408], ["Si", 0.1502, 0.8567, 0.9168], ["Si", 0.7129, 0.347, 0.6945], ["O", 0.6577, 0.8634, 0.6239], ["O", 0.8613, 0.1732, 0.9654], ["O", 0.2938, 0.8505, 0.9259], ["Si", 0.1492, 0.3889, 0.7771], ["N", 0.7443, 0.5476, 0.8651], ["B", 0.8949, 0.604, 0.8713], ["N", 0.5249, 0.4716, 0.6297], ["N", 0.6829, 0.3328, 0.6261], ["N", 0.3087, 0.9084, 0.6711], ["N", 0.1631, 0.8539, 0.6267], ["N", 0.0055, 0.6954, 0.9277], ["N", 0.4486, 0.9587, 0.6245], ["Si", 0.0127, 0.3525, 0.6376], ["B", 0.1938, 0.4057, 0.6809], ["Si", 0.8398, 0.1768, 0.9303], ["N", 0.7199, 0.7895, 0.8808], ["B", 0.0111, 0.8671, 0.7325], ["Si", 0.1712, 0.7812, 0.6946], ["B", 0.0709, 0.8572, 0.8639], ["O", 0.1355, 0.7863, 0.9696], ["N", 0.3099, 0.7512, 0.7046], ["Si", 0.3754, 0.3782, 0.764], ["Si", 0.6058, 0.1315, 0.7468], ["B", 0.0967, 0.3839, 0.8359], ["N", 0.2933, 0.1333, 0.713], ["B", 0.1579, 0.0596, 0.9528], ["Si", 0.1253, 0.5514, 0.8809], ["N", 0.196, 0.5647, 0.9155], ["B", 0.7821, 0.6946, 0.8849], ["N", 0.2232, 0.241, 0.8909], ["N", 0.5919, 0.263, 0.9661], ["N", 0.7313, 0.5034, 0.6766], ["O", 0.1353, 0.3297, 0.6214], ["O", 0.4605, 0.4411, 0.7337], ["Si", 0.7802, 0.9705, 0.8791], ["Si", 0.9103, 0.944, 0.6641], ["B", 0.7392, 0.2499, 0.6407], ["O", 0.2296, 0.7036, 0.8647], ["N", 0.5092, 0.4705, 0.9601], ["O", 0.5627, 0.2417, 0.715], ["O", 0.9458, 0.7193, 0.8016], ["N", 0.1141, 0.4, 0.865], ["Si", 0.0124, 0.6602, 0.6393], ["O", 0.3395, 0.6866, 0.9643], ["Si", 0.8912, 0.404, 0.7493], ["N", 0.2984, 0.1603, 0.9649], ["O", 0.0544, 0.3546, 0.6708], ["O", 0.9554, 0.5689, 0.7593], ["Si", 0.6208, 0.9083, 0.9389], ["N", 0.092, 0.0144, 0.6743], ["B", 0.4634, 0.6658, 0.7802], ["O", 0.835, 0.6528, 0.9653], ["N", 0.024, 0.5157, 0.9628], ["Si", 0.5255, 0.8447, 0.8354], ["Si", 0.4599, 0.2906, 0.9519], ["B", 0.7535, 0.6437, 0.6881], ["O", 0.5791, 0.6997, 0.7614], ["O", 0.0938, 0.8113, 0.7204], ["O", 0.2033, 0.9108, 0.8826], ["O", 0.7188, 0.2279, 0.928], ["O", 0.7057, 0.647, 0.7147], ["O", 0.0285, 0.011, 0.9668], ["Si", 0.0748, 0.251, 0.8869], ["Si", 0.635, 0.3662, 0.7866], ["O", 0.8153, 0.7712, 0.6721], ["Si", 0.5382, 0.708, 0.8874], ["N", 0.0245, 0.5152, 0.6255], ["O", 0.0334, 0.9966, 0.7233], ["O", 0.9638, 0.528, 0.8756], ["N", 0.3002, 0.1694, 0.6272], ["B", 0.6209, 0.1643, 0.9498], ["N", 0.7437, 0.6284, 0.9167], ["N", 0.8501, 0.6398, 0.6259], ["O", 0.4649, 0.2781, 0.6739], ["O", 0.8327, 0.0311, 0.6766], ["O", 0.0435, 0.6678, 0.6731], ["N", 0.7206, 0.2915, 0.7644], ["O", 0.8525, 0.3998, 0.7149], ["N", 0.9428, 0.7587, 0.8776], ["O", 0.0275, 0.3774, 0.7536], ["N", 0.4779, 0.78, 0.8002], ["B", 0.1527, 0.0598, 0.7039], ["O", 0.6666, 0.8313, 0.9641], ["O", 0.2296, 0.494, 0.7041], ["O", 0.4795, 0.6702, 0.7093], ["O", 0.9029, 0.7845, 0.7507], ["O", 0.3778, 0.6893, 0.6266], ["N", 0.4251, 0.9315, 0.8326], ["N", 0.5617, 0.0146, 0.9593], ["O", 0.4772, 0.5465, 0.8997], ["B", 0.6901, 0.4519, 0.843], ["Si", 0.6934, 0.4882, 0.6405], ["Si", 0.5131, 0.8495, 0.6388], ["N", 0.843, 0.2168, 0.6258], ["B", 0.0524, 0.66, 0.9542], ["B", 0.4258, 0.2119, 0.7013], ["Si", 0.1098, 0.8575, 0.8015], ["O", 0.2262, 0.8097, 0.7905], ["N", 0.6567, 0.363, 0.8217], ["B", 0.3486, 0.2806, 0.9013], ["Si", 0.0984, 0.4326, 0.941], ["O", 0.9455, 0.0994, 0.8728], ["N", 0.1406, 0.8843, 0.8372], ["Si", 0.3877, 0.3253, 0.6498], ["Si", 0.5601, 0.6155, 0.7311], ["O", 0.6806, 0.0804, 0.7207], ["N", 0.979, 0.9811, 0.6272], ["N", 0.1252, 0.9981, 0.7842], ["N", 0.0032, 0.2911, 0.9172], ["B", 0.3391, 0.6341, 0.7074], ["N", 0.3401, 0.5171, 0.7762], ["Si", 0.4042, 0.8946, 0.7931], ["N", 0.5461, 0.903, 0.674], ["N", 0.4767, 0.3208, 0.9157], ["Si", 0.1461, 0.0197, 0.6403]]}, "definitions": "The barrier for holes is the channel's valence edge less the insulator's, and that for electrons is the insulator's conduction edge less the channel's. By our own rule, the glass's valence edge passes over one filled level for every 20 anions, which in oxides usually puts it 0.2 to 0.7 eV under the highest, and with nitrogen can put it further. Its conduction edge passes over up to as many empty levels that are spread over fewer than ten atoms.", "run_times": ["r²SCAN and HSE06 on the channel's crystal (8 atoms): 8 s on 16 vCPUs (Intel Xeon).", "melt, quench and vibrations of the glass with PET-MAD, 6 runs (134 atoms): 2,565 to 3,136 s each on 4 vCPUs (AMD EPYC).", "r²SCAN relaxation of the glass in the DFT code, 6 runs (134 atoms): 119 to 272 s each on 16 vCPUs (AMD EPYC).", "levels of the glass in the DFT code, once with HSE06 and twice with dielectric-dependent PBE0, 6 runs (134 atoms): 158 to 208 s each on 16 vCPUs (AMD EPYC).", "melt and quench of the insulator on the channel with PET-MAD, 10 runs (307 atoms): 1,135 to 2,115 s each on 16 vCPUs (AMD EPYC, Intel Xeon).", "r²SCAN relaxation of the stack in the DFT code, 10 runs (403 atoms): 185 to 526 s each on 16 vCPUs (AMD EPYC, Intel Xeon)."]}